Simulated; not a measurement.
{"formula": "TlSnHF6", "space_group": "P1", "property": "effective masses", "method": {"name": "r²SCAN without spin–orbit coupling or phonons, as the bare bands' conductivity masses, averaged over each edge's carriers at 300 K", "program": "The DFT code and BoltzTraP2 26.3.1", "known_error": "We have no test on bands as narrow as its holes', whose masses depend strongly on the functional, and whose real carriers often hop as small polarons, while in our tests the electrons' masses of 12 semiconductors were 8% off HSE06's."}, "notes": ["A carrier's mass is the harmonic mean over directions.", "The distance to the next band is the least at one k-point, among the states within 0.1 eV of the edge.", "Spin–orbit coupling on its heavy atoms can change the masses markedly.", "Coordinates of k are in the reciprocal axes of the conventional cell.", "The remaining notes are on the crystal's structure and ground state.", "Without spin–orbit coupling, the gap in r²SCAN of a halide of Tl or Pb is typically about 10% too narrow."], "caution": "Some of these results are doubtful; see the notes after them.", "structure": {"cell": {"a": 4.787, "b": 5.668, "c": 5.665, "alpha": 91.78, "beta": 93.47, "gamma": 111.65}, "sites": [["Tl", "1a", 0, 0, 0], ["Sn", "1a", 0.7479, 0.3597, 0.5492], ["H", "1a", 0.322, 0.6364, 0.4712], ["F", "1a", 0.1198, 0.6389, 0.3931], ["F", "1a", 0.4697, 0.1002, 0.7279], ["F", "1a", 0.5646, 0.6271, 0.5698], ["F", "1a", 0.5481, 0.2682, 0.2337], ["F", "1a", 0.9929, 0.5204, 0.8393], ["F", "1a", 0.9833, 0.1501, 0.4928]], "relaxed_in": "r²SCAN", "starting_structure": "a calculated one from the Alexandria database"}, "values": {"electron_mass_mₑ": 0.86, "electron_masses_by_direction_mₑ": {"at 16° from a": 0.79, "at 16° from the normal to the ab plane": 0.85, "at 5° from the normal to the ac plane": 0.95}, "electron_density_of_states_mass_mₑ": 0.83, "effective_density_of_conduction_states_at_300_K_per_cm3": 1.9e+19, "conduction_bottom_at": "zone-boundary point k = (0, 0, 0.5)", "distance_to_the_next_conduction_band_eV": 2.4, "hole_mass_mₑ": 4.0, "hole_masses_by_direction_mₑ": {"at 3° from [01−1]": 2.4, "at 2° from [011]": 3.8, "at 3° from the normal to the bc plane": 17}, "hole_density_of_states_mass_mₑ": 8.3, "effective_density_of_valence_states_at_300_K_per_cm3": 6e+20, "valence_top_at": "zone-boundary point k = (0, 0.5, −0.5)", "distance_to_the_next_valence_band_eV": 1.39}, "ground_state": {"method": "r²SCAN", "program": "dft", "energy_above_hull_meV_per_atom": 27, "magnetic_order": "none"}, "notes_on_the_results": {"notes": ["HSE06 puts the valence top at zone-boundary point k = (−0.5, 0.5, 0.5), so the holes' masses may differ from these.", "The remaining notes are on the crystal's structure and ground state.", "The crystal's relaxation moved far from the starting structure."]}, "run_times": {"this_property": ["r²SCAN single point with band energies, 5 runs (9 atoms, 72 k-points): from 10 s (bands at 196 k-points) to 13 s (bands at 320 k-points) on 16 vCPUs (Intel Xeon), summing to 55 s.", "BoltzTraP2, band interpolation and Boltzmann transport (9 atoms, 2 bands, 728 irreducible k-points): 11 s on 4 vCPUs (AMD EPYC).", "Together these used 15 vCPU-minutes."]}}